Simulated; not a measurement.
{"formula": "Sc8Ag2Sn", "space_group": "C2/m", "property": "magnetic moments under pressure", "method": {"name": "r²SCAN, from cells of slightly less and more volume with the shape and atoms relaxed, at 0 K", "program": "dft", "known_error": "In our tests of r²SCAN on three strongly magnetic metals, the net moment's fall with pressure was within 12% of the measured one in two of them, but three times too small in YFe₂, and in 29 crystals whose d ln m/d ln V was 1 or more, another meta-GGA found no magnetic order in half, and typically differed by a factor of two in the rest."}, "notes": ["The values leave out spin–orbit coupling."], "caution": "The crystal's structure or ground state is in some doubt; see the notes after the results.", "structure": {"cell": {"a": 15.566, "b": 4.714, "c": 7.563, "beta": 116.47}, "sites": [["Sc", "4i", 0.0996, 0, 0.464], ["Sc", "4i", 0.185, 0, 0.9581], ["Sc", "4i", 0.3397, 0, 0.7724], ["Sc", "4i", 0.4479, 0, 0.2636], ["Ag", "4i", 0.2977, 0, 0.3649], ["Sn", "2a", 0, 0, 0]], "relaxed_in": "r²SCAN", "starting_structure": "a calculated one from the Alexandria database"}, "values": {"log_moment_slope_with_log_volume": 0.17, "hydrostatic_bulk_modulus_GPa": 67.3}, "ground_state": {"method": "r²SCAN", "program": "dft", "energy_above_hull_meV_per_atom": 53, "magnetic_order": "antiferromagnetic"}, "notes_on_the_results": {"notes": ["With 2% less and more volume (steps of 0.02 in ln V), and the shape and atoms relaxed, in the same magnetic order, the pressure changes by +1.40 and −1.29 GPa, which is a bulk modulus of 67.3 GPa. Each 1% of volume changes a by 0.36%, b by 0.39% and c by 0.27%, and the angles too.", "The integral of the spin density's size, which is 0.29 μB per atom, changes by −0.40% when squeezed and by +0.28% when stretched, so d ln m/d ln V is 0.17.", "The remaining notes are on the crystal's structure and ground state.", "DFT often gives a metal weak moments that the real one lacks, so this one's may not be real."]}, "run_times": {"this_property": ["r²SCAN relaxation in a fixed cell, 11 runs (22 atoms, 192 k-points, spin-polarised): from 2.5 min (3 steps) to 10 min (5 steps) on 16 vCPUs, summing to 69 min."]}}